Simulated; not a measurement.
{"formula": "LaInO3", "space_group": "Pnma", "property": "an insulator's gap by self-consistent GW, the same whatever the starting functional", "method": {"name": "QSGW, starting from the crystal as relaxed in r²SCAN", "program": "VASP 6.6.1; our DFT code", "as_run": ["QSGW, by VASP on top of our DFT code's G₀W₀, on the structure that r²SCAN relaxed in our DFT code, without spin–orbit coupling or phonons. Starting from HSE06, the levels and orbitals are iterated in both G and the screening."], "by_quantity": ["band gap, least direct gap: QSGW"], "in_general": "Quasiparticle self-consistent GW iterates the levels and orbitals until they reproduce themselves, so it doesn't depend on the starting functional. Its screening lacks the attraction between electrons and holes and is too weak, so its gaps were 0.55 eV wider than measured ones on average over 154 crystals (Großmann and colleagues, 2025). Spin–orbit coupling and phonons, which both narrow gaps, are left out. Our DFT code calculates the first step and VASP the further cycles. Our own scripts extrapolate the first step in plane waves and k-points, add the cycles' change, corrected for their coarse mesh, and interpolate onto denser bands."}, "notes": ["QSGW, by VASP on top of our DFT code's G₀W₀, on the structure that r²SCAN relaxed in our DFT code, without spin–orbit coupling or phonons. Starting from HSE06, the levels and orbitals are iterated in both G and the screening."], "values": {"band_gap_by_QSGW_in_eV": 5.85, "least_direct_gap_by_QSGW_in_eV": 5.85}, "structure": {"cell": {"a": 5.95, "b": 8.251, "c": 5.735}, "sites": [["La", "4c", 0.0533, 0.25, 0.4845], ["In", "4a", 0, 0, 0], ["O", "4c", 0.4552, 0.25, 0.6129], ["O", "8d", 0.1983, 0.5597, 0.696]], "relaxed_in": "r²SCAN", "starting_structure": "a measured one from the Crystallography Open Database"}, "notes_on_the_results": {"notes": ["Band gap by QSGW: 5.85 eV, direct, at Γ.", "Between the two edge states HSE06 gives a gap of 4.31 eV, one step of GW from it gives 5.13 and QSGW gives 5.85.", "Spin–orbit coupling changes r²SCAN's gap by under 0.02 eV, which isn't included."], "on_the_method": {"caveats": ["The numerical error is about ±0.12 eV, its largest part from the first step's extrapolations."], "uncertainty_of_the_calculation": {"band gap": "0.12 eV"}}}, "run_times": {"this_calculation": ["Our DFT code, G₀W₀@HSE06 quasiparticle energies with their ground state (20 atoms, 8 k-points, 723 bands, 100 eV screening cutoff): 82 s on 4 vCPUs (AMD EPYC).", "Our DFT code, G₀W₀@HSE06 quasiparticle energies with their ground state (20 atoms, 3×3×3 k-mesh, 723 bands, 100 eV screening cutoff): 71 s on 16 vCPUs (AMD EPYC).", "Our DFT code, G₀W₀@r²SCAN quasiparticle energies with their ground state, 3 runs (20 atoms, 2 k-points): from 19 s (723 bands, 100 eV screening cutoff) to 50 s (1,455 bands, 165 eV screening cutoff) on 4 vCPUs (AMD EPYC), summing to 1.9 min.", "Our DFT code, G₀W₀@r²SCAN quasiparticle energies with their ground state (20 atoms, 2 k-points, 2,780 bands, 260 eV screening cutoff): 66 s on 16 vCPUs (AMD EPYC).", "Our DFT code, r²SCAN single point with band energies (20 atoms, 36 k-points, bands at 8 k-points): 12 s on 4 vCPUs (AMD EPYC).", "Our DFT code, r²SCAN+SOC single point with band energies (20 atoms, 36 k-points, with a search for the band edges over many further k-points): 24 s on 16 vCPUs (AMD EPYC)."]}}